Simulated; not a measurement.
{"formula": "Cs4B2S5", "space_group": "Cm", "property": "relaxed structure and formation energy", "method": {"name": "r²SCAN+rVV10", "program": "dft"}, "notes": ["A learned potential took the relaxation's first steps, and DFT finished it. No distortion of lower symmetry was looked for, except any that an order of spins or orbitals brings, so the crystal may be unstable against one.", "The hull is built from a list of measured and predicted phases of these elements, in the same method. Most of those were relaxed by a learned potential and then loosely by DFT, which in a few left the potential's cell as it was.", "A label such as Cs1 counts that element's sites, in the structure's order.", "The formation energy is relative to bcc Cs, α-rhombohedral B and orthorhombic S₈.", "Our list of phases has no other structure of this formula, so none was compared.", "The gap in r²SCAN+rVV10 is typically 20 to 30% too narrow, by our tests."], "structure": {"cell": {"a": 11.63, "b": 7.331, "c": 8.706, "beta": 96.03}, "sites": [["Cs", "2a", 0, 0, 0], ["Cs", "2a", 0.1883, 0, 0.5085], ["Cs", "2a", 0.4587, 0, 0.3027], ["Cs", "2a", 0.6527, 0, 0.8092], ["B", "2a", 0.7684, 0, 0.2327], ["B", "2a", 0.9041, 0, 0.5675], ["S", "2a", 0.9178, 0, 0.3501], ["S", "4b", 0.2097, 0.2823, 0.1734], ["S", "4b", 0.4072, 0.2809, 0.6603]], "relaxed_in": "r²SCAN+rVV10", "before_relaxation": {"source": "a calculated one from the Alexandria database", "space_group": "Cm", "cell": {"a": 11.841, "b": 7.569, "c": 8.893, "beta": 98.04}, "sites": [["Cs", "2a", 0, 0, 0], ["Cs", "2a", 0.1917, 0, 0.5002], ["Cs", "2a", 0.4572, 0, 0.2921], ["Cs", "2a", 0.651, 0, 0.8057], ["B", "2a", 0.7666, 0, 0.2292], ["B", "2a", 0.9042, 0, 0.5633], ["S", "2a", 0.9153, 0, 0.3489], ["S", "4b", 0.2072, 0.2887, 0.1693], ["S", "4b", 0.4072, 0.2877, 0.6557]]}}, "values": {"formation_energy_eV_per_atom": -1.131, "energy_above_hull_meV_per_atom": 59, "cohesive_energy_eV_per_atom": 3.96, "band_gap_eV": 2.01, "gap_is_direct": false, "least_direct_gap_eV": 2.22, "density_g_per_cm3": 3.21, "volume_Å3_per_atom": 33.56, "magnetic_order": "none", "dimensions_of_bonding": 3, "is_polar": true, "nearest_neighbours_Å": {"B–S": 1.79, "Cs–S": 3.29}, "neighbours": {"Cs1": "5 S (1 at 3.29, 2 at 3.43 and 2 at 3.44 Å) [2 more S at 4.16 Å]", "Cs2": "5 S (1 at 3.30, 2 at 3.43 and 2 at 3.61 Å) [2 more S at 3.99 Å]", "Cs3": "8 S at 3.61 to 3.83 Å and 1 Cs at 3.78 Å", "Cs4": "6 S (2 at 3.55, 2 at 3.65 and 2 at 3.72 Å)", "B1 and B2": "3 S at 1.79 to 1.92 Å", "S1": "2 B at 1.92 Å (111° apart) and 4 Cs (1 at 3.29, 1 at 3.30 and 2 at 3.72 Å)", "S2 and S3": "1 B at 1.79 to 1.80 Å and 5 Cs at 3.43 to 3.83 Å"}, "shortest_distances_of_other_pairs_Å": {"Cs–B": 3.4}, "lowest_mixture_of_other_formulas": [{"formula": "Cs3BS3", "space_group": "P2_1/c", "share_of_atoms": 0.636, "formation_energy_eV_per_atom": -1.277, "structure_is_from": "the Materials Project"}, {"formula": "CsBS2", "space_group": "I4_1/acd", "share_of_atoms": 0.364, "formation_energy_eV_per_atom": -1.038, "structure_is_from": "OQMD"}], "energy_above_that_mixture_meV_per_atom": 59}, "notes_on_the_results": {"notes": ["Through its 3 S, each B shares a corner with 1 B (B–S–B 111°). That count leaves out Cs.", "No moments survive from a start with parallel spins.", "The band gap is indirect, from a point near k = (0.19, 0, 0.23) to the zone-boundary point k = (1, 0, −0.5). The least direct gap lies at the zone-boundary point k = (1, 0, −0.5). Here k is in the reciprocal axes of the conventional cell."], "on_the_method": {"known_error": "On compounds with a large volume per atom in our tests, it missed measured formation enthalpies by 0.06 eV per atom and volumes by 1.7% on average. Its competing phases and elements may have used any of our builds. Put on one zero, their energies agreed within 0.13 meV per atom in nine of ten, but about one magnetic run in fifty ended in another state."}}, "run_times": {"relaxation_and_ground_state": ["The learned potential PET-MAD, first guess at the structure, which DFT may not use (11 atoms): 15 s on 4 vCPUs (AMD EPYC).", "r²SCAN+rVV10 single point (11 atoms, 30 k-points, spin-polarised): 28 s on 4 vCPUs (Intel Xeon).", "r²SCAN+rVV10 single point (11 atoms, 128 k-points): 23 s on 16 vCPUs (Intel Xeon).", "r²SCAN+rVV10 relaxation (11 atoms, 30 k-points, 6 steps): 11 s on 16 vCPUs (Intel Xeon).", "r²SCAN+rVV10 single point with band energies (11 atoms, 36 k-points, bands at 61 k-points): 17 s on 16 vCPUs (Intel Xeon).", "r²SCAN+rVV10 single point with band energies, 2 runs (11 atoms, 36 k-points): 18 s (bands at 11 k-points) and 25 s (bands at 22 k-points) on 4 vCPUs (Intel Xeon).", "Together these used 19 vCPU-minutes."]}}